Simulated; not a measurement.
{"formula": "Mn2Au", "space_group": "I4/mmm", "property": "Raman spectrum", "method": {"name": "harmonic modes at Γ, from force constants by displacements in r²SCAN", "program": "The DFT code, with our own scripts for the modes and their symmetries", "known_error": "In our tests on 8 metals, half of 23 measured Raman lines were met within 2.1%, but three were 13 to 15% off."}, "notes": ["The lines' areas aren't calculated.", "Scattering by magnons is left out.", "The k-points can move a metal's low modes far: in our tests a denser mesh raised one by half in one metal, and made a large imaginary one real in another.", "The values leave out spin–orbit coupling.", "The remaining notes are on the crystal's structure and ground state.", "r²SCAN can give a metal moments that are too large, or that the real one lacks, and can choose the wrong order.", "r²SCAN's large moments on Mn made several metals' volumes over 5% too large in our tests."], "caution": "Some of these results are doubtful; see the notes after them.", "structure": {"cell": {"a": 3.324, "c": 8.479}, "sites": [["Mn", "4e", 0, 0, 0.3316], ["Au", "2a", 0, 0, 0]], "relaxed_in": "r²SCAN", "starting_structure": "a measured one from the Crystallography Open Database"}, "values": {"lines_allowed_by_symmetry": 2, "strongest_line_cm-1": null, "strongest_line_percent_of_area": null, "strongest_line_efficiency_1e-9_per_cm_per_sr": null, "total_efficiency_1e-9_per_cm_per_sr": null, "lines": [{"frequency_cm-1": 208, "symmetry": "Eg", "kinetic_energy_and_motion": "Mn 100%"}, {"frequency_cm-1": 220, "symmetry": "A1g", "kinetic_energy_and_motion": "Mn 100%"}], "optical_modes_by_where_symmetry_allows_them": {"Raman": "A1g + Eg", "infrared": "A2u + Eu"}}, "ground_state": {"method": "r²SCAN", "program": "dft", "energy_above_hull_meV_per_atom": 0, "magnetic_order": "antiferromagnetic"}, "notes_on_the_results": {"notes": ["In r²SCAN the crystal has no gap, so any laser would be in resonance.", "A separate calculation of its harmonic spectrum, by frozen waves, found no imaginary mode at its own wavevectors."]}, "run_times": {"this_property": ["r²SCAN finite-difference Γ-point phonons with their ground state (3 atoms, 4,608 k-points, spin-polarised): 3.6 min on 16 vCPUs (AMD EPYC)."]}}